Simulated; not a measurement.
{"formula": "MgZnTe2", "space_group": "Pna2_1", "property": "lattice thermal conductivity", "of": {"temperature_K": 600}, "method": {"name": "the phonons' Boltzmann equation with three-phonon, four-phonon and isotope scattering, and wave-like tunnelling between branches, on forces from r²SCAN+rVV10", "program": "The DFT code, phono3py 4.13 and FourPhonon 1.3, with our own scripts for the force constants", "known_error": "In our tests near 300 K, some in PBEsol, crystals that were too anharmonic for this method or had imaginary modes came out at 0.3 to 4 times the measured value."}, "notes": ["Mg and Zn are ordered here on sites with like surroundings, over which a real sample may mix them at random. The conductivity is the ordered model's. Scattering by disorder is left out, so the disordered alloy's may be several times lower, above all where it mixes unlike masses.", "An element's sites are numbered in the order in which the structure lists them.", "Wavevectors q are in the reciprocal axes of the conventional cell.", "The values leave out spin–orbit coupling.", "The remaining notes are on the crystal's structure and ground state.", "The gap in r²SCAN+rVV10 is typically 20 to 30% too narrow, by our tests.", "With spin–orbit coupling a gap in r²SCAN+rVV10 is usually too narrow, so it needn't be nearer the real one than the gap without."], "caution": "Some of these results are doubtful; see the notes after them.", "values": {"conductivity_W_per_m_K": null}, "structure": {"cell": {"a": 7.643, "b": 8.867, "c": 7.255}, "sites": [["Mg", "4a", 0.0863, 0.1233, 0], ["Zn", "4a", 0.0795, 0.6258, 0.0014], ["Te", "4a", 0.0734, 0.6169, 0.3659], ["Te", "4a", 0.0925, 0.1337, 0.3842]], "relaxed_in": "r²SCAN+rVV10", "starting_structure": "a calculated one from the Alexandria database"}, "ground_state": {"method": "r²SCAN+rVV10", "program": "dft", "energy_above_hull_meV_per_atom": 17, "magnetic_order": "none"}, "notes_on_the_results": {"notes": ["The conductivity isn't settled, since in displacements as large as thermal motion's at 600 K the cubic forces are 32.0% of the harmonic ones, and we trust force constants of the lattice at rest only up to 30%. Its phonons' widths are on average 3.2% of their frequencies. The fitted force constants give no imaginary phonon.", "The solution itself came to 4.13 W/(m K), as a mean over directions. That and the figures below may be far off, and count as no values. In our tests, crystals that were too anharmonic mostly came out at 0.4 to 0.9 times their measured conductivities, but CuI at 4 times. The force constants were fitted to the forces in 86 randomly displaced supercells, with Born charges found by perturbation theory with r²SCAN.", "By direction, the solution came to 3.87 W/(m K) along a, 3.93 along b and 4.59 along c.", "The heat capacity is 1.33 MJ/(m³ K). In displacements as large as classical thermal motion's, the cubic forces are 32% of the harmonic ones. The strongest bonds set that figure, which says little of a loosely held atom. Over all the modes, most of which carry little heat, the phonons' widths are on average 3.2% of their frequencies, and would be 1.1% without four-phonon scattering. Four-phonon collisions make 31% of the scattering of those that carry the heat.", "Half of the heat is carried by phonons below 29 cm⁻¹, and nine tenths below 68, in a spectrum that reaches 277 and whose widest gap runs from 185 to 240. Half is carried by free paths of over 130 nm, in modes that hold 0.70% of the heat capacity. Half is carried by phonons that are faster than 1.8 km/s, and half by those that live longer than 60 ps. These medians follow whichever modes still carry the heat, so more scattering can raise them.", "By frequency, 21% of the heat is carried below 20 cm⁻¹, and from there, in steps of 10 cm⁻¹, the shares are 34, 21, 7, 4, 4, 2 and 4%, with 4% above 90. By branch, counted from the lowest at each wavevector, the first 6 carry 24, 30, 23, 2, 2 and 2%, and the other 42 together 17%.", "These are the 8 modes with the largest shares of the heat on this mesh of 441 wavevectors, each with its number of equivalent wavevectors, its frequency, speed and lifetime, and their joint share: branch 3 at q = (0, 0, 1/9), ×2, 21 cm⁻¹, 4.1 km/s, 160 ps, 4.1%; branch 3 at q = (0, 1/7, 1/9), ×4, 27 cm⁻¹, 3.6 km/s, 85 ps, 3.1%; branch 3 at q = (0, 1/7, 0), ×2, 20 cm⁻¹, 3.7 km/s, 130 ps, 2.9%; branch 3 at q = (1/7, 0, 0), ×2, 23 cm⁻¹, 3.7 km/s, 100 ps, 2.8%; branch 2 at q = (1/7, 1/7, 1/9), ×8, 19 cm⁻¹, 2.0 km/s, 130 ps, 2.8%; branch 3 at q = (1/7, 1/7, 1/9), ×8, 36 cm⁻¹, 3.4 km/s, 43 ps, 2.7%; branch 2 at q = (0, 1/7, 1/9), ×4, 16 cm⁻¹, 2.1 km/s, 200 ps, 2.6%; branch 3 at q = (1/7, 1/7, 0), ×4, 31 cm⁻¹, 3.5 km/s, 62 ps, 2.4%. The modes nearest Γ also stand for the longer waves that the mesh misses, so their shares, and those of the lowest frequencies, depend on the mesh. The four-phonon rates are sampled at random, so the lifetime and share of a mode that is scattered mostly that way can be far off.", "It would be 51% higher without four-phonon scattering, 1% higher with one isotope of each element, and the same by relaxation times. Tunnelling between modes gives 4% of it, or 0.15 W/(m K), which is left out of the shares of the heat above. Our own correction for the longest sound waves, which phono3py's mesh samples poorly, gives 14% of the conductivity. In grains of 100 nm, whose walls scatter every phonon, it is 2.10 W/(m K), or 51% as much. That includes 0.15 W/(m K) of tunnelling, which was calculated again with the walls' scattering added to the modes' widths. Of the heat in those grains, tunnelling aside, half is carried below 38 cm⁻¹ and nine tenths below 85, and the lowest three branches carry 58%. With tunnelling, the conductivity within such a grain is 2.07 W/(m K) along a, 2.07 along b and 2.17 along c. Tunnelling isn't calculated again for the mean values without four-phonon scattering and with one isotope of each element, but is held at 0.15 W/(m K).", "By the fitted force constants, the lowest optical mode at Γ is 39 cm⁻¹, moving the atoms mostly along b, with 73% of its kinetic energy on Te (40% on Te2 and 33% on Te1) and 19% on Zn; and the lowest mode of the waves that double the cell, at q = (0, 0, 1/2), is 32 cm⁻¹, moving the atoms mostly along a, with 73% of its kinetic energy on Te (37% on Te2 and 36% on Te1) and 20% on Zn. Under 40 cm⁻¹ the fit can be off by tens of cm⁻¹, and can hide a weak instability. A mode can be low because its atoms are heavy, so these shares needn't show which atom is held most loosely.", "A separate calculation of its harmonic spectrum, by frozen waves, found no imaginary mode at its own wavevectors."]}, "run_times": {"this_property": ["Drawing of randomly displaced supercells: 2 s on 4 vCPUs (Intel Xeon).", "r²SCAN+rVV10 single point, 90 runs: from 7 s (48 atoms, 4 k-points) to 93 s (80 atoms, 6 k-points) on 16 vCPUs, summing to 35 min.", "r²SCAN DFPT permittivity and Born charges with their ground state (16 atoms, 36 k-points, further k-points of its own for the field's response): 2.6 min on 16 vCPUs (Intel Xeon).", "phono3py and FourPhonon, phonon Boltzmann transport with three-phonon scattering and randomly sampled four-phonon processes, after a fit of force constants to given forces (16 atoms, 441 three-phonon q-points): 3.6 min on 16 vCPUs (AMD EPYC).", "Together these used 11 vCPU-hours."]}}